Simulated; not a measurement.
{"formula": "Na3PaHf2S6", "space_group": "C2/m", "property": "band gap", "method": {"name": "HSE06, without phonons or spin–orbit coupling", "program": "dft", "known_error": "In our tests HSE06 left no gap in two magnets that are measured to have one of about 1 eV or more."}, "notes": ["The calculation keeps the crystal's symmetry, so it could miss a gap that needs orbitals or charges to order, or atoms to pair.", "The remaining notes are on the crystal's structure and ground state.", "Few compounds of Pa have been made, so a missing competing phase is likelier than usual.", "A partly filled 5f shell has several states in r²SCAN, and a calculation can end in one that is up to 0.1 eV per atom above the lowest, with another gap and another ranking of the magnetic orders. In our tests, r²SCAN's volumes for metals with moments on uranium, plutonium or americium ran from 6% too small to 15% too large.", "The ground state's moments on protactinium are the spins alone, without the orbital moments that spin–orbit coupling brings. The real moments on protactinium, and their order, may be quite different, and in many such metals they vanish.", "DFT can miss strong correlation in the 5f bands of protactinium, so the real states at the Fermi level may be quite different.", "r²SCAN can give a metal moments that are too large, or that the real one lacks, and can choose the wrong order."], "caution": "The crystal's structure or ground state is in some doubt; see the notes after the results.", "structure": {"cell": {"a": 6.469, "b": 11.195, "c": 7.121, "beta": 107.65}, "sites": [["Na", "2a", 0, 0, 0], ["Na", "4g", 0, 0.3367, 0], ["Pa", "2d", 0, 0.5, 0.5], ["Hf", "4h", 0, 0.1694, 0.5], ["S", "4i", 0.2263, 0, 0.7257], ["S", "8j", 0.2509, 0.3261, 0.728]], "relaxed_in": "r²SCAN", "starting_structure": "a calculated one from the Alexandria database"}, "values": {"band_gap_eV": 0.0, "sizes_of_the_largest_moments_within_atomic_spheres_μB": {"Pa": 0.87, "Hf": 0.27}}, "ground_state": {"method": "r²SCAN", "program": "dft", "energy_above_hull_meV_per_atom": 62, "band_gap_eV": 0.0, "band_gap_with_spin_orbit_eV": 0.0, "magnetic_order": "antiferromagnetic"}, "notes_on_the_results": {"notes": ["The remaining notes are on the crystal's structure and ground state.", "In its magnetic order, a distortion shifts atoms by up to 0.04 Å, which is averaged out in the structure that is given."]}, "run_times": {"this_property": ["HSE06 single point with band energies (24 atoms, 36 k-points, bands at 7 k-points, spin-polarised): 56 min on 32 vCPUs (Intel Xeon).", "PBEsol+U single point, 3 runs (24 atoms, 8 k-points, spin-polarised): 38 s to 5.7 min each on 4 vCPUs, summing to 7.2 min.", "PBEsol+U search for the lowest filling of the orbitals (24 atoms, 8 k-points, spin-polarised, light settings): 9.6 min on 4 vCPUs (Intel Xeon).", "HSE06 single point with band energies, with its SCF unconverged, 2 runs (24 atoms, 36 k-points, bands at 7 k-points, spin-polarised): 7.3 to 14 min each on 32 vCPUs (Intel Xeon).", "Together these used 43 vCPU-hours."]}}